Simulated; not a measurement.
{"formula": "Ba2CuO2F", "space_group": "R-3m", "property": "Seebeck coefficient against doping and temperature", "of": {"carriers": "holes"}, "method": {"name": "Boltzmann equation at a constant relaxation time, on r²SCAN's bands with spin–orbit coupling", "program": "The DFT code and BoltzTraP2 26.3.1", "known_error": "In our only tests with gaps over 1 eV in r²SCAN, on three oxides and TiCoSb, whose gaps reach 2.2 eV, it fell short of all 14 measured coefficients, typically by a third. Our checks add no k-points between the lines that a note describes, so a value can occasionally be off by several times what they show, above all where many bands cross near an edge, as in a supercell."}, "notes": ["Each mass is that of one parabolic band with as many holes and the same conductivity or Seebeck coefficient.", "While one sign of carrier conducts, the coefficient depends on how the relaxation time changes with energy, and not on its length. The second set of values has scattering in proportion to the density of states, which in doped crystals missed measurements by more, nearly always falling short, and sometimes had the wrong sign.", "Doping only moves the Fermi level in the static crystal's bands, which is crude at 10²¹ per cm³. Phonon drag and polarons are left out, and whether the crystal can be so doped or so heated isn't calculated.", "The remaining notes are on the crystal's structure and ground state.", "r²SCAN binds monovalent Cu in oxides too weakly against divalent Cu and the metal, by about 0.1 eV for each Cu atom in our test against measurement. So it makes Cu₂O unstable against CuO and Cu, though the real one is stable.", "r²SCAN puts Cu's and Ag's filled d levels too high, so such a compound's gap is typically 0.8 to 1.5 eV too narrow, and can close."], "caution": "Some of these results are doubtful; see the notes after them.", "structure": {"cell": {"a": 4.224, "c": 25.057}, "sites": [["Ba", "6c", 0, 0, 0.2329], ["Cu", "3a", 0, 0, 0], ["O", "6c", 0, 0, 0.0714], ["F", "3b", 0, 0, 0.5]], "relaxed_in": "r²SCAN", "starting_structure": "a calculated one, made by putting other elements into a structure from the Materials Project or the Crystallography Open Database and relaxing it with the learned potential PET-OMat"}, "values": {"net_doping_per_cm3": [1e+18, 1e+19, 1e+20, 1e+21], "seebeck_coefficient_microvolt_per_K": {"300 K": [845, 647, 448, 249], "600 K": [882, 684, 485, 285], "900 K": [892, 694, 495, 295]}, "seebeck_coefficient_with_scattering_by_density_of_states_microvolt_per_K": {"300 K": [863, 665, 466, 267], "600 K": [889, 690, 492, 291], "900 K": [898, 700, 502, 301]}, "seebeck_coefficient_by_axis_microvolt_per_K": {"a": {"300 K": [847, 649, 450, 251], "600 K": [883, 684, 486, 286], "900 K": [892, 694, 495, 295]}, "c": {"300 K": [791, 592, 393, 189], "600 K": [844, 646, 448, 250], "900 K": [884, 686, 487, 290]}}, "conductivity_over_relaxation_time_1e18_per_ohm_m_s": {"300 K": [0.002, 0.02, 0.2, 2.0], "600 K": [0.0017, 0.017, 0.17, 1.6], "900 K": [0.0014, 0.014, 0.14, 1.4]}, "conductivity_over_relaxation_time_by_axis_1e18_per_ohm_m_s": {"a": {"300 K": [0.0029, 0.029, 0.29, 2.8], "600 K": [0.0024, 0.024, 0.24, 2.4], "900 K": [0.0021, 0.021, 0.2, 2.0]}, "c": {"300 K": [0.00018, 0.0018, 0.018, 0.16], "600 K": [0.0001, 0.001, 0.01, 0.093], "900 K": [7.6e-05, 0.00075, 0.0075, 0.072]}}, "fermi_level_below_the_valence_band_top_eV": {"300 K": [-0.21, -0.15, -0.09, -0.02], "600 K": [-0.45, -0.33, -0.21, -0.09], "900 K": [-0.7, -0.52, -0.34, -0.16]}, "conductivity_mass_in_electron_masses": {"300 K": [14, 14, 14, 14], "600 K": [17, 17, 17, 17], "900 K": [20, 20, 20, 21]}, "seebeck_mass_in_electron_masses": {"300 K": [15, 15, 15, 14], "600 K": [10, 10, 10, 9.7], "900 K": [7.3, 7.3, 7.3, 7.0]}, "highest_power_factor_over_relaxation_time_1e10_W_per_m_K2_s": {"300 K": 12, "600 K": 13, "900 K": 12}, "doping_at_that_power_factor_per_cm3": {"300 K": 1e+21, "600 K": 1e+21, "900 K": 1e+21}, "seebeck_coefficient_at_that_power_factor_microvolt_per_K": {"300 K": 249, "600 K": 285, "900 K": 295}, "gap_of_these_bands_eV": 2.52}, "ground_state": {"method": "r²SCAN", "program": "dft", "energy_above_hull_meV_per_atom": 23, "magnetic_order": "none"}, "notes_on_the_results": {"notes": ["The holes are so heavy that they may hop rather than move in bands, which the calculation assumes.", "The bands have a gap of 2.52 eV, against a gap of 2.54 eV without spin–orbit coupling.", "Within 0.3 eV of their top, the valence bands have maxima at the zone-boundary point k = (0.5, 0, 0.5) (3 valleys) and at a point near k = (0.33, 0.32, 0.48) (2 valleys, 0.07 eV lower). Here k is in the reciprocal axes of the conventional cell. Valleys with a barrier of under 15 meV between them count as one. Where two bands cross, the interpolation can make the crossing look like a valley.", "The sums count the calculated bands' states within 1.2 eV of the band edges, with BoltzTraP2's limit on the Fermi function's argument (fd._FD_XMAX) set to 60. For the second set, our script finds the mean squared velocity at each energy in bins of 0.005 meV, on up to eight randomly shifted k-meshes.", "BoltzTraP2 interpolated the bands from 819 k-points that symmetry leaves distinct, and misses further points near the edges by about 1 meV. The crystal's lattice planes lie up to 8.4 Å apart, so each k-point near a band edge was put on a line of 16 across the zone, at right angles to those planes. As a check, the sums were repeated with lines of half as many, and with a Fourier series that is smoother from one line to the next, each time with other random shifts. That changes the given tables of Seebeck coefficients and conductivities by 1% or less, with a coefficient's size taken as at least 86 μV/K and at most 500.", "The values without an axis are for grains of all orientations side by side. It can conduct under 5% as well along c as it does at best, so the coefficient there is of little use.", "The highest power factor is sought among the dopings of 10¹⁷ to 10²¹ per cm³ that give the coefficient the carriers' own sign, and leave the Fermi level within 0.5 eV of the gap. At 300, 600 and 900 K it is still rising at one of those limits."]}, "run_times": {"this_property": ["r²SCAN+SOC single point with band energies, 2 runs (6 atoms, 100 k-points): 6 s (bands at 48 k-points) and 17 s (bands at 120 k-points) on 16 vCPUs (Intel Xeon).", "r²SCAN+SOC single point with band energies, 3 runs (6 atoms, 100 k-points): from 58 s to 2.6 min (both of those: bands at 228 k-points) on 4 vCPUs (Intel Xeon), summing to 6.0 min.", "BoltzTraP2, band interpolation and Boltzmann transport, 3 runs (6 atoms, 6 bands): from 9 s (415 irreducible k-points) to 13 s (819 irreducible k-points) on 4 vCPUs (AMD EPYC), summing to 34 s.", "BoltzTraP2, band interpolation and search for valleys (6 atoms, 6 bands, 140 irreducible k-points): 2 s on 4 vCPUs (Intel Xeon).", "Together these used 32 vCPU-minutes."]}}